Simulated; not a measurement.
{"formula": "La3ZnSi3", "space_group": "Imm2", "property": "plasma frequency and Fermi velocity", "method": {"name": "r²SCAN", "program": "The DFT code and BoltzTraP2 26.3.1", "known_error": "In our tests on 28 metals, its plasma frequencies missed the measured ones by 13% in the median and were mostly too high, most of all in the magnets Fe and FeSn, at 1.7 and 2.6 times the measured."}, "notes": ["BoltzTraP2 interpolated the bands from 315 irreducible k-points. The sums over the Fermi surface are at 300 K, without spin–orbit coupling. The plasma frequency is Drude's, unscreened. All electrons are taken to have one mean free path λ, which isn't calculated. Correlations that make electrons heavier are left out.", "These are the figures of the magnetic order that is given, and can change much with that order.", "The remaining notes are on the crystal's structure and ground state.", "r²SCAN can give a metal moments that are too large, or that the real one lacks, and can choose the wrong order."], "values": {"plasma_frequency_eV": 1.74, "rms_fermi_velocity_1e5_m_per_s": 2.51, "resistivity_times_mean_free_path_1e-16_ohm_m2": 44.2, "lowest_plasma_frequency_eV": 0.61, "highest_plasma_frequency_eV": 2.69, "resistivity_times_mean_free_path_along_best_axis_1e-16_ohm_m2": 19.5, "resistivity_times_mean_free_path_along_worst_axis_1e-16_ohm_m2": 288}, "structure": {"cell": {"a": 4.085, "b": 4.49, "c": 18.725}, "sites": [["La", "2a", 0, 0, 0], ["La", "2a", 0, 0, 0.3711], ["La", "2b", 0, 0.5, 0.6815], ["Zn", "2b", 0, 0.5, 0.2502], ["Si", "2a", 0, 0, 0.5482], ["Si", "2a", 0, 0, 0.8203], ["Si", "2b", 0, 0.5, 0.1216]], "relaxed_in": "r²SCAN", "starting_structure": "a calculated one from the Alexandria database"}, "ground_state": {"method": "r²SCAN", "program": "dft", "energy_above_hull_meV_per_atom": 17, "magnetic_order": "antiferromagnetic"}, "notes_on_the_results": {"notes": ["The plasma frequency is 2.69 eV along a, 1.21 along b and 0.61 along c, with a root mean square of 1.74. On their own k-mesh, these sums have 0.45 states per eV and atom at the Fermi level.", "The resistivity times λ is 19.5 × 10⁻¹⁶ Ω m² along a, 76.7 along b and 288 along c, with a harmonic mean of 44.2."]}, "run_times": {"this_property": ["r²SCAN single point with band energies, 5 runs (14 atoms, 256 k-points, spin-polarised): from 28 s (bands at 55 k-points) to 97 s (bands at 320 k-points) on 16 vCPUs (AMD EPYC), summing to 5.2 min.", "BoltzTraP2, band interpolation and Boltzmann transport, 3 runs (14 atoms, 14 bands): from 4 s (55 irreducible k-points) to 4 s (315 irreducible k-points) on 4 vCPUs (AMD EPYC), summing to 12 s.", "Together these used 84 vCPU-minutes."]}}